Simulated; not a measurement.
{"formula": "MgGa2Br4", "space_group": "C2/m", "property": "one free layer's structure and bands, and the energy to peel it off the crystal", "method": {"name": "r²SCAN+rVV10, with HSE06 for the gap that is marked so", "program": "dft", "known_error": "In our tests its exfoliation energies lay within the wide scatter of measurements for three crystals and 35% under the one measurement for a fourth, the gaps of 11 monolayers were on average a fifth narrower than tunnelling spectra give on a substrate (which itself narrows them), and the ionisation energies of three dichalcogenides were within 0.15 eV of the usual values on a substrate, so that with the narrow gaps their affinities came out 0.4 to 0.6 eV too large, while wide-gap BN's ionisation energy was 1.5 eV too small. Those tests were all without HSE06."}, "notes": ["X lies along the layer's a, and Y along its b.", "The layer's values leave out spin–orbit coupling.", "The layer was relaxed with about 14 Å of vacuum between its images, keeping its symmetry, and wasn't tested for distortions or unstable vibrations. Its cell is converged to about 0.3% by its stress, with any steps made between relaxations in fixed cells.", "The space group and the ground state are the bulk crystal's, as are the sizes of the errors in the later notes, though their warnings about the method hold for the layer too.", "The remaining notes are on the crystal's structure and ground state.", "The gap of a halide in r²SCAN+rVV10 is typically 25 to 35% too narrow, by our tests."], "caution": "Some of these results are doubtful; see the notes after them.", "values": {"exfoliation_energy_meV_per_Å2": 15.4, "exfoliation_energy_meV_per_atom": 79, "layer_band_gap_eV": 2.89, "layer_gap_is_direct": null, "layer_least_direct_gap_eV": 2.92, "layer_least_direct_gap_at": "S", "layer_band_gap_hse06_eV": 3.29, "layer_ionisation_energy_eV": 6.12, "layer_electron_affinity_eV": 3.24, "layer_magnetic_order": "none", "layer_thickness_between_outermost_nuclei_Å": 3.4, "layer_strain_when_freed_percent": {"least": -2.5, "greatest": 1.2}, "layer_spacing_in_the_crystal_Å": 5.39, "shortest_contact_between_layers_Å": 3.5}, "structure": {"free_layer": {"layer_group_in_its_standard_setting": "p2/m11", "cell": {"a": 3.828, "b": 9.332, "gamma": 90.0}, "columns": ["element", "x", "y", "height_Å"], "atoms": [["Mg", 0.0, 0.0, 0.0], ["Ga", 0.5, 0.363, -0.723], ["Ga", 0.5, 0.637, 0.723], ["Br", 0.5, 0.0801, -1.701], ["Br", 0.0, 0.7349, -1.043], ["Br", 0.0, 0.2651, 1.043], ["Br", 0.5, 0.9199, 1.701]], "relaxed_in": "r²SCAN+rVV10"}, "bulk_crystal": {"cell": {"a": 13.571, "b": 3.926, "c": 9.222, "beta": 127.44}, "sites": [["Mg", "2a", 0, 0, 0], ["Ga", "4i", 0.427, 0, 0.305], ["Br", "4i", 0.09, 0, 0.3474], ["Br", "4i", 0.3415, 0, 0.9331]], "relaxed_in": "r²SCAN+rVV10", "starting_structure": "a calculated one from the Alexandria database"}}, "ground_state": {"method": "r²SCAN+rVV10", "program": "dft", "energy_above_hull_meV_per_atom": 88, "magnetic_order": "none"}, "notes_on_the_results": {"notes": ["The layer's gap comes out indirect, with its valence top at S and its conduction bottom at Y, but by under 0.1 eV, too little for the method to settle.", "In HSE06, by the DFT code, at the same positions and without spin–orbit coupling, the layer's gap is 3.29 eV, direct or nearly so. The crystal's gap in HSE06 is 3.24 eV.", "The shortest contact between the crystal's layers is Ga–Br, which may be partly a chemical bond, unlike those in the van der Waals crystals of our tests."]}, "run_times": {"this_property": ["r²SCAN+rVV10 single point, 17 runs (7 atoms): from 9 s to 14 s (both of those: 90 k-points) on 4 vCPUs (Intel Xeon), summing to 3.2 min.", "r²SCAN+rVV10 relaxation in a fixed cell, 5 runs (7 atoms, 18 k-points, cell with vacuum): from 14 s (4 steps) to 23 s (5 steps) on 4 vCPUs (Intel Xeon), summing to 89 s.", "r²SCAN+rVV10 single point with band energies, 3 runs (7 atoms, 18 k-points, cell with vacuum): from 11 s (bands at 47 k-points) to 18 s (bands at 45 k-points) on 16 vCPUs (Intel Xeon), summing to 42 s.", "HSE06 single point with band energies (7 atoms, 18 k-points, bands at 7 k-points, cell with vacuum): 17 s on 32 vCPUs (Intel Xeon).", "HSE06 single point with band energies (7 atoms, 60 k-points, bands at 9 k-points): 12 s on 16 vCPUs (Intel Xeon).", "Together these used 42 vCPU-minutes."]}}